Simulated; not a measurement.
{"formula": "La8Mg2Ag", "space_group": "C2/m", "property": "Bader charges", "method": {"name": "r²SCAN, with Bader's analysis of the density", "program": "our DFT code", "known_error": "In our tests on over 100 crystals, our DFT code's and VASP's mean charges of an element differed by 0.01 e in the median, and by about 0.3 e at most, in perchlorates, where our DFT code's match a calculation with all the electrons."}, "notes": ["Sites are numbered by element in the order of the structure's list, and are given only where an element's atoms differ by 0.05 e or more.", "A Bader charge is not an oxidation state: in a salt it's usually smaller, and in an alloy it also counts how the atoms share the space.", "Our own script averages the atoms' charges, and gives any maximum of the density on a bond between two like atoms of a non-metal or metalloid to those atoms.", "Electrons between the atoms, as in an electride, count as an atom's unless the density has a maximum there."], "structure": {"cell": {"a": 17.081, "b": 5.636, "c": 9.016, "beta": 121.52}, "sites": [["La", "4i", 0.0867, 0, 0.4373], ["La", "4i", 0.1784, 0, 0.9483], ["La", "4i", 0.3668, 0, 0.8228], ["La", "4i", 0.4271, 0, 0.2796], ["Mg", "4i", 0.2708, 0, 0.3901], ["Ag", "2a", 0, 0, 0]], "relaxed_in": "r²SCAN", "starting_structure": "a calculated one from the Alexandria database"}, "values": {"mean_charges_e": {"La": 0.36, "Mg": -0.64, "Ag": -1.61}, "charges_of_unlike_sites_e": {"La1": 0.62, "La2": 0.19, "La3": 0.78, "La4": -0.15}, "mean_basin_volumes_Å3": {"La": 33.9, "Mg": 30.4, "Ag": 37.5}}, "ground_state": {"method": "r²SCAN", "program": "our DFT code", "energy_above_hull_meV_per_atom": 50, "magnetic_order": "none"}, "run_times": {"this_property": ["Our DFT code, r²SCAN single point with Bader charges (11 atoms, 240 k-points): 16 s on 16 vCPUs (AMD EPYC)."]}}